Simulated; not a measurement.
{"formula": "SrLaAuSe3", "space_group": "Cmcm", "property": "spin–orbit splittings at the band edges", "method": {"name": "r²SCAN with spin–orbit coupling", "program": "dft", "known_error": "In our tests on 11 semiconductors with no atom heavier than tellurium, r²SCAN's split-off energies were typically 5% under the measured ones (in Carrier and Wei, arXiv:cond-mat/0403409), while its gaps are usually too narrow, and its spin splittings have had only one test against measurement (Sakano et al., arXiv:1205.3005)."}, "notes": ["The bands, and so the gap, were made self-consistent with spin–orbit coupling, with no atom moved.", "The crystal has an inversion, which with time reversal keeps every level twofold, so no band's spins are split.", "The remaining notes are on the crystal's structure and ground state.", "The gap in r²SCAN+rVV10 is typically 20 to 30% too narrow, by our tests."], "structure": {"cell": {"a": 4.232, "b": 13.794, "c": 11.022}, "sites": [["Sr", "4c", 0, 0.2445, 0.25], ["La", "4a", 0, 0, 0], ["Au", "4c", 0, 0.5301, 0.25], ["Se", "4c", 0, 0.9097, 0.25], ["Se", "8f", 0, 0.3521, 0.5657]], "relaxed_in": "r²SCAN+rVV10", "starting_structure": "a calculated one from the Alexandria database"}, "values": {"r²SCAN_gap_without_the_coupling_eV": 1.64, "r²SCAN_gap_with_the_coupling_eV": 1.57, "valence_top_at": "Γ", "conduction_bottom_at": "Γ", "valence_split_off_energy_eV": 0.16, "valence_spin_splitting_meV": 0, "valence_spin_splitting_coefficient_α_eV_Å": 0, "conduction_spin_splitting_meV": 0, "conduction_spin_splitting_coefficient_α_eV_Å": 0}, "ground_state": {"method": "r²SCAN+rVV10", "program": "dft", "energy_above_hull_meV_per_atom": 69, "magnetic_order": "none"}, "notes_on_the_results": {"notes": ["Without the coupling, the valence edge at Γ has three levels within 166 meV. With it, the second pair of levels there lies 59 meV lower than the first, and the third 243 meV lower. That fits one threefold level which the crystal field has split, with a split-off energy of 158 meV, though the levels' orbitals weren't examined.", "Without the coupling, the conduction edge isn't a threefold level that lies clear of the other bands, so it gets no split-off energy."]}, "run_times": {"this_property": ["r²SCAN single point, 2 runs (12 atoms): 17 s (40 k-points) and 34 s (144 k-points) on 4 vCPUs (AMD EPYC).", "r²SCAN single point with band energies, 2 runs (12 atoms, 40 k-points): 18 s (bands at 4 k-points) and 40 s (bands at 52 k-points) on 4 vCPUs (AMD EPYC).", "r²SCAN+SOC single point with band energies (12 atoms, 40 k-points, with a search for the band edges over many further k-points): 38 s on 16 vCPUs (AMD EPYC).", "Together these used 17 vCPU-minutes."]}}